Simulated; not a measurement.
{"formula": "Mo", "space_group": "Im-3m", "property": "relaxed structure and ground state", "method": {"name": "vdW-DF3-opt2", "program": "VASP 6.6.1", "in_general": "The crystal is relaxed with density functional theory in VASP, a plane-wave PAW code, using vdW-DF3-opt2, a nonlocal van der Waals functional, with spin. DFT starts from a learned potential's guess (PET-MAD or PET-OMat) where that lies near the starting structure, and from the starting structure too where the guess goes far. A few collinear magnetic orders are tried wherever a moment survives, and the relaxation keeps the starting symmetry unless such an order lowers it. All this is at 0 K, for perfectly ordered crystals, without zero-point energy, spin–orbit coupling or a Hubbard U. VASP gives the energies, forces and stresses, and our own optimiser moves the atoms and the cell, with the stress corrected for the finite cutoff."}, "values": {"volume_Å3_per_atom": 15.56, "density_g_per_cm3": 10.24, "formation_energy_eV_per_atom": 0.0, "band_gap_eV": 0.0, "magnetic_order": "none"}, "structure": {"cell": {"a": 3.145}, "sites": [["Mo", "2a", 0, 0, 0]], "relaxed_in": "vdW-DF3-opt2", "starting_structure": "a measured one from the Crystallography Open Database", "before_relaxation": {"space_group": "Im-3m", "cell": {"a": 3.146}, "sites": [["Mo", "2a", 0, 0, 0]]}}, "measured": ["Measured at an unlisted temperature: a = 3.146 Å (Bernuy-Lopez et al., Chemistry of Materials, 2007; COD 4001313). The relaxed volume is 0.1% smaller."], "notes_on_the_results": {"notes": ["Relaxed Mo: space group Im-3m, 1 atom in the primitive cell, 15.56 Å³ per atom, 10.24 g/cm³", "Neighbours: Mo has 14 Mo (8 at 2.72 and 6 at 3.15 Å).", "Formation energy: 0.000 eV per atom, from bcc Mo (space group Im-3m).", "Magnetism: no moments. No lower state came from starting with parallel spins.", "Band gap (vdW-DF3-opt2): none, so it is a metal. The density of states at the Fermi level, averaged over about 0.1 eV, is 0.61 per eV per atom."]}, "run_times": {"this_calculation": ["VASP, vdW-DF3-opt2 single point, 3 runs (1 atom, light settings): from 11 s (14×14×14 k-mesh) to 21 s (14×14×14 k-mesh, spin-polarised) on 16 vCPUs, summing to 45 s.", "The learned potential PET-OMat, finite-difference Hessian to precondition DFT's relaxation, 2 runs (1 atom): 8 s each on 4 vCPUs (Intel Xeon).", "VASP, vdW-DF3-opt2 relaxation, 2 runs (1 atom, 3 steps): 22 s (15×15×15 k-mesh) and 41 s (20×20×20 k-mesh) on 16 vCPUs (AMD EPYC).", "VASP, vdW-DF3-opt2 single point with band energies (1 atom, 14×14×14 k-mesh, bands at 232 k-points): 22 s on 16 vCPUs (AMD EPYC).", "Together these used 36 vCPU-minutes."]}}